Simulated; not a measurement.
{"film": "hydrogenated amorphous silicon carbonitride (SiCN:H) with 39% H", "gas": "Xe", "method": "Plane-wave PAW DFT in VASP 6.6.1, at Γ, in fixed periodic cells with one neutral molecule or atom of the gas. The learned potential PET-MAD-S 1.6, with D3, proposed the sites and paths, and chose the optimiser's steps. Any structure here was then relaxed on r²SCAN+rVV10's own forces, with a cutoff of 400 eV and VASP's standard PAW datasets for most non-metals. Those settings also gave the vibrations, and leave multiple bonds such as N₂'s about 1% too long. Energies are single points at those structures, with more accurate datasets and a cutoff of 600 eV, in r²SCAN+rVV10, rev-vdW-DF2, PBE0-D3(BJ) and r²SCAN. The last lacks long-range dispersion, and any of them may prefer another site or path than the first's. Spin is assumed to be absent. Energies have no zero-point or thermal term, unless they say so.", "cells": "The film is modelled by 5 periodic cells, with no surface, which were chosen from 12 for a low energy and a wide gap. Each was built from chosen groups, with no dangling bond, by Wooten, Winer and Weaire's bond switching on our own rough springs, at a chosen 1.9 g/cm³, so its chemistry is assumed, and a deposited film has more defects. The learned potential PET-MAD-S 1.6 then relaxed each, with or without a brief anneal, and kept whichever of 50 or more local disturbances lowered it, and r²SCAN+rVV10 relaxed it to zero stress. This case tried 5 of them, with their atoms relaxed again in VASP.", "check_against_measurements": "This case has no verdict of its own. r²SCAN+rVV10's medians, with zero-point energy, were compared with measurements by marks that were set beforehand. Plain, melt-quenched amorphous SiO₂ passes, against silica glass. For He, Ne, H₂, O₂, Ar and N₂ the barriers to diffusion are off by 0.11 eV (14%) on average, and the permeabilities, at 200 to 1,000 °C, by a factor of 5. With Kr too, the permeabilities' activation energies are off by 0.16 eV (19%). Ar's barriers are too high, and O₂'s and N₂'s too low. SiO₂ of ordinary density that was built by bond switching is too open: its permeabilities are about 30 times too high, and their activation energies just miss their mark of 25%. A looser set of four barriers to diffusion, whose real films may differ from these cells, is off by 44%, and misses its mark of 35%. He's in amorphous ZrSiO₄ is within 1%, and water's is too low by under 10% in SiO₂ and by about a quarter in porous SiCOH, but H₂'s in hydrogenated carbon is six times too high. Against membranes that probably have pores or defects, with no mark, the activation energies of He and H₂ in SiC:H are six to eight times too high, and in the most methylated SiCOH, He's is about 20% too high and CO₂'s a third of the measured one. So a deposited film may pass a gas far more easily than these cells do.", "known_errors": "These are of the barrier to permeation in r²SCAN+rVV10, with percentages of the values' mean size. A case's cells scatter by 0.42 eV (37%) on average, as a standard deviation, so a median of five is itself rough. In cells of 22 films, nearly all of light elements, eight k-points or single points in a second code (our DFT code) each moved it by under 0.01 eV (under 1%) on average. Relaxing at the final settings moved it by 0.02 eV (1%), mostly through one cell that fell by a fifth. In the learned potential, eight copies of the cell with one molecule lowered it by 0.04 eV (3%) on average, and by up to 0.12 eV, in the 20 that converged. A harder search from another seed gave the same value, to 0.03 eV, in 24 of 28 cells, a lower one in two, a higher one in one, and no path in one. ", "film_alone": {"atoms_in_a_cell": {"Si": 36, "N": 22, "C": 28, "H": 54}, "density_g_per_cm3": 1.9, "median_gap_at_Γ_eV": {"r²SCAN+rVV10": 3.89, "rev-vdW-DF2": 3.31, "PBE0-D3(BJ)": 5.46, "r²SCAN": 3.99}}, "definitions": "A cell's path is the lowest that was found on which the gas can go on without end, in any one direction, through the periodic film. A window is a narrow place between two voids, and a top is a maximum of the energy along a path. The barrier to permeation is the highest top's energy minus the free gas's, and is negative where the whole path lies below that. The barrier to diffusion is that top's energy minus the cell's lowest site's, for a gas that has come to equilibrium among the sites. The gas has to stay whole, with no new covalent bond, though it may bind to a metal's ion, and H₂O, NH₃, HF and H₂ to any cation. Nothing here includes pinholes, cracks, grain boundaries, pores wider than a cell or transport after a reaction, any of which can carry far more in a real film. The potential searched the windows, dropping any hop in which the gas reacts, and it alone shows that a path joins up. DFT converged those of its tops that could be the highest, and their rivals, and then relaxed to both sides of the highest. A ring is a loop of the film's bonds at that top. The gas is followed in straight lines from the top to the minima on both sides, and may cross the smallest ring well before or after the top, which counts only if that ring is still whole. A larger ring is also named if one was found around the gas at the top. A top's lowest vibration is taken for the one along the path, and is left out. The gas's vibrations are harmonic, with the film held. One whose force constant is negative or under 0.05 eV/Å² is listed as soft, and is raised to that wherever it's used. The film's strain energy is that of its atoms as they stand, with the gas taken away, minus the relaxed film's. Two of the film's atoms count as bonded up to 0.33 Å beyond their covalent radii's sum, but not a metal to a metal, Si or Ge, nor two cations that only share an edge. A bond is listed as broken or made only if their distance also changes by more than 0.5 Å.", "cells_with_a_value": 5, "median_barrier_to_permeation_eV": {"r²SCAN+rVV10": 1.46, "rev-vdW-DF2": 1.55, "PBE0-D3(BJ)": 1.25, "r²SCAN": 1.8}, "methods_with_dispersion_agree_on_that": {"on_the_sign": true, "spread_eV": 0.3, "as_a_percent_of_r²SCAN+rVV10's": 21}, "median_barrier_to_diffusion_eV": {"r²SCAN+rVV10": 1.5, "rev-vdW-DF2": 1.41, "PBE0-D3(BJ)": 1.4, "r²SCAN": 1.52}, "r²SCAN+rVV10's_medians_with_the_gas's_zero-point_energy_eV": {"permeation": 1.48, "diffusion": 1.5}, "rough_permeability": {"about": "By transition-state theory at each cell's highest top alone: (kT/h) × (q_top/q_gas) × exp(−E/kT) × L²/(3V) ÷ RT. E is the barrier to permeation with no zero-point energy, L the path's repeat and V the cell's volume. q_top is the partition function of the gas's vibrations there, less the lowest, and q_gas the free ideal gas's in a unit volume, both from the bottoms of their wells. Every method takes r²SCAN+rVV10's vibrations. For a dilute gas, the flux through a film is this times the difference in pressure, divided by the thickness. It leaves out other paths and tops, tunnelling, the film's own motion and any change in the film on heating. It's therefore uncertain by a power of ten at best, and by many where the barrier is high, the film is cold or the cells differ.", "median_log10_of_mol_per_m_s_Pa": {"25 °C": {"r²SCAN+rVV10": -39.5, "rev-vdW-DF2": -41.0, "PBE0-D3(BJ)": -35.9, "r²SCAN": -45.3}, "200 °C": {"r²SCAN+rVV10": -30.3, "rev-vdW-DF2": -31.2, "PBE0-D3(BJ)": -28.0, "r²SCAN": -33.9}, "400 °C": {"r²SCAN+rVV10": -25.5, "rev-vdW-DF2": -26.2, "PBE0-D3(BJ)": -23.9, "r²SCAN": -28.1}}, "r²SCAN+rVV10's_in_each_cell": {"25 °C": [-22.9, -39.5, -40.6, -38.9, -67.4], "200 °C": [-19.6, -30.3, -30.9, -29.9, -47.8], "400 °C": [-18.0, -25.5, -26.0, -25.3, -37.9]}}, "by_cell": {"cell 1": {"search": "The potential tried 71 windows and relaxed 6 hops among 19 sites, in 8,210 force calls. The path repeats after 11.6 Å. DFT was run at 1 of its 2 tops, and at 0 of rival paths.", "highest_top": {"energy_above_the_free_gas_eV": {"r²SCAN+rVV10": 0.5, "rev-vdW-DF2": 0.53, "PBE0-D3(BJ)": 0.41, "r²SCAN": 0.85}, "r²SCAN+rVV10": {"it_is": "a converged saddle", "zero-point_energy_above_the_free_gas's_eV": 0.01, "gas's_wavenumbers_per_cm": [60, 90], "nearest_contacts_Å": "Xe···H 2.81, Xe···H 2.87, Xe···H 2.92, Xe···H 3.04, Xe···H 3.05, Xe···H 3.12", "gas's_Bader_charge": 0.02, "from_its_centre_to_the_untouched_film's_nearest_atom_Å": 1.57, "film's_largest_move_Å": "H 1.65", "film's_strain_energy_eV": 0.47, "film's_bonds_changed": "none", "film's_atoms_within_4_Å_of_that_centre": "H -1.94 0.16 -2.04; H 2.25 -1.33 1.17; H -2.16 1.92 0.38; H 2.23 2.03 -0.39; H 0.89 -2.06 2.07; H -2.07 -2.22 -0.72; H 2.04 2.02 1.36; H 0.07 -2.93 -1.38; H 1.01 3.06 0.37; C 1.81 -2.26 1.50; C 2.03 2.66 0.48; H 3.23 -0.97 -0.96; H -0.58 2.40 -2.49; C -2.80 2.23 -0.45; Si -3.22 0.73 -1.57; H -3.31 -0.69 1.81; N 0.26 -3.78 -0.84; Si 1.56 -3.65 0.28"}}, "barrier_to_diffusion_eV": {"r²SCAN+rVV10": 0.85, "rev-vdW-DF2": 0.87, "PBE0-D3(BJ)": 0.84, "r²SCAN": 0.88}, "the_step_across_that_top_in_r²SCAN+rVV10": {"gas's_move_Å": 8.1, "film's_largest_move_Å": 0.2, "smallest_ring_found_that_the_gas_passes_through": "Si₁₂C₆N₆", "top_above_the_minima_on_its_two_sides,_at_the_relaxations'_settings_eV": [0.85, 0.85]}}, "cell 2": {"search": "The potential tried 71 windows and relaxed 16 hops among 19 sites, in 10,868 force calls. The path repeats after 11.3 Å. DFT was run at 1 of its 4 tops, and at 0 of rival paths.", "highest_top": {"energy_above_the_free_gas_eV": {"r²SCAN+rVV10": 1.46, "rev-vdW-DF2": 1.55, "PBE0-D3(BJ)": 1.25, "r²SCAN": 1.8}, "r²SCAN+rVV10": {"it_is": "a converged saddle", "zero-point_energy_above_the_free_gas's_eV": 0.01, "gas's_wavenumbers_per_cm": [100, 130], "nearest_contacts_Å": "Xe···H 2.60, Xe···H 2.62, Xe···H 2.63, Xe···H 2.71, Xe···H 2.84, Xe···H 2.95", "gas's_Bader_charge": 0.04, "from_its_centre_to_the_untouched_film's_nearest_atom_Å": 1.63, "film's_largest_move_Å": "H 1.55", "film's_strain_energy_eV": 0.78, "film's_bonds_changed": "none", "film's_atoms_within_4_Å_of_that_centre": "H 1.29 1.85 -1.31; H -1.68 -1.92 0.63; H 0.61 -1.45 2.11; H 0.29 1.85 1.96; H -0.41 -2.81 -0.16; H 1.57 0.72 2.39; H -1.82 1.62 -1.70; H 1.02 0.76 -2.69; C 0.92 1.79 -2.32; C -1.50 -2.73 -0.08; C 1.35 1.78 2.24; H 1.92 2.13 1.38; H -1.14 -1.58 -2.56; Si -2.20 -2.19 -1.70; H -0.89 -1.58 3.05; C 0.16 -1.89 3.00; Si -0.86 2.31 -2.60; H -3.17 -1.11 -1.37; H 0.48 3.70 0.41; H 2.06 -3.33 0.48"}}, "barrier_to_diffusion_eV": {"r²SCAN+rVV10": 1.69, "rev-vdW-DF2": 1.73, "PBE0-D3(BJ)": 1.55, "r²SCAN": 1.69}, "the_step_across_that_top_in_r²SCAN+rVV10": {"gas's_move_Å": 5.6, "film's_largest_move_Å": 0.3, "smallest_ring_found_that_the_gas_passes_through": "Si₁₃C₁₀N₃", "top_above_the_minima_on_its_two_sides,_at_the_relaxations'_settings_eV": [1.7, 1.37]}}, "cell 3": {"search": "The potential tried 71 windows and relaxed 12 hops among 19 sites, in 10,080 force calls. The path repeats after 11.1 Å. DFT was run at 1 of its 4 tops, and at 0 of rival paths.", "highest_top": {"energy_above_the_free_gas_eV": {"r²SCAN+rVV10": 1.52, "rev-vdW-DF2": 1.59, "PBE0-D3(BJ)": 1.24, "r²SCAN": 1.91}, "r²SCAN+rVV10": {"it_is": "a converged saddle", "zero-point_energy_above_the_free_gas's_eV": 0.01, "gas's_wavenumbers_per_cm": [90, 130], "nearest_contacts_Å": "Xe···H 2.32, Xe···H 2.52, Xe···H 2.55, Xe···H 2.80, Xe···H 2.97, Xe···C 3.03", "gas's_Bader_charge": 0.04, "from_its_centre_to_the_untouched_film's_nearest_atom_Å": 2.03, "film's_largest_move_Å": "H 0.66", "film's_strain_energy_eV": 0.66, "film's_bonds_changed": "none", "film's_atoms_within_4_Å_of_that_centre": "H -2.12 0.14 0.93; H -0.55 1.15 -2.18; H 2.21 -0.76 1.03; H 2.54 -0.98 -0.67; H -0.78 -2.81 0.53; C 2.64 -1.46 0.30; H -0.06 -2.34 2.09; C 0.02 -3.04 1.25; N 1.26 3.06 0.40; C -2.96 -0.05 1.58; N -1.67 2.96 -0.55; Si -1.62 2.15 -2.18; H -0.02 1.76 3.01; Si 1.71 -3.08 0.45; H 2.34 1.43 -2.28; H -3.06 -1.14 1.70; H -3.19 0.46 -1.84; Si -0.10 3.68 -0.51; H 0.30 3.26 -1.85; H -1.65 -0.63 -3.41; H -2.45 -2.65 -1.40"}}, "barrier_to_diffusion_eV": {"r²SCAN+rVV10": 1.31, "rev-vdW-DF2": 1.33, "PBE0-D3(BJ)": 1.15, "r²SCAN": 1.3}, "the_step_across_that_top_in_r²SCAN+rVV10": {"gas's_move_Å": 5.5, "film's_largest_move_Å": 3.0, "smallest_ring_found_that_the_gas_passes_through": "Si₁₂C₁₀N₂", "top_above_the_minima_on_its_two_sides,_at_the_relaxations'_settings_eV": [1.32, 0.72]}}, "cell 4": {"search": "The potential tried 72 windows and relaxed 20 hops among 27 sites, in 14,508 force calls. The path repeats after 11.6 Å. DFT was run at 1 of its 5 tops, and at 0 of rival paths.", "highest_top": {"energy_above_the_free_gas_eV": {"r²SCAN+rVV10": 1.43, "rev-vdW-DF2": 1.38, "PBE0-D3(BJ)": 1.25, "r²SCAN": 1.8}, "r²SCAN+rVV10": {"it_is": "a converged saddle", "zero-point_energy_above_the_free_gas's_eV": 0.01, "gas's_wavenumbers_per_cm": [100, 120], "nearest_contacts_Å": "Xe···H 2.59, Xe···H 2.66, Xe···H 2.75, Xe···H 2.80, Xe···H 2.80, Xe···H 2.86", "gas's_Bader_charge": 0.03, "from_its_centre_to_the_untouched_film's_nearest_atom_Å": 0.98, "film's_largest_move_Å": "H 2.01", "film's_strain_energy_eV": 0.9, "film's_bonds_changed": "none", "film's_atoms_within_4_Å_of_that_centre": "H -2.44 -0.71 -0.53; H 2.27 -0.88 1.07; H 0.11 0.76 2.64; H 2.21 -0.92 -1.46; H 0.21 2.24 1.67; H 1.38 -2.35 -0.85; H -0.14 -0.33 -2.92; H 0.86 -1.65 -2.36; C -0.33 1.75 2.49; C 1.74 -1.86 -1.75; N -1.72 2.18 -1.89; C -3.28 -0.07 -0.78; N -1.07 -0.38 -3.32; Si -3.01 1.74 -0.75; Si -2.21 1.73 2.25; C 3.13 -1.13 1.69; H 1.06 -1.31 3.42; H -2.78 -0.75 2.64; C -3.24 0.14 2.21"}}, "barrier_to_diffusion_eV": {"r²SCAN+rVV10": 1.5, "rev-vdW-DF2": 1.41, "PBE0-D3(BJ)": 1.4, "r²SCAN": 1.52}, "the_step_across_that_top_in_r²SCAN+rVV10": {"gas's_move_Å": 4.7, "film's_largest_move_Å": 2.1, "smallest_ring_found_that_the_gas_passes_through": "Si₁₃C₇N₆", "top_above_the_minima_on_its_two_sides,_at_the_relaxations'_settings_eV": [1.49, 1.11]}}, "cell 5": {"search": "The potential tried 73 windows and relaxed 15 hops among 20 sites, in 13,113 force calls. The path repeats after 11.5 Å. DFT was run at 1 of its 3 tops, and at 4 of rival paths.", "highest_top": {"energy_above_the_free_gas_eV": {"r²SCAN+rVV10": 3.11, "rev-vdW-DF2": 3.04, "PBE0-D3(BJ)": 2.86, "r²SCAN": 3.5}, "r²SCAN+rVV10": {"it_is": "a converged saddle", "zero-point_energy_above_the_free_gas's_eV": 0.02, "gas's_wavenumbers_per_cm": [120, 130], "nearest_contacts_Å": "Xe···H 2.54, Xe···H 2.57, Xe···H 2.59, Xe···H 2.62, Xe···H 2.77, Xe···H 2.79", "gas's_Bader_charge": 0.04, "from_its_centre_to_the_untouched_film's_nearest_atom_Å": 1.47, "film's_largest_move_Å": "H 1.54", "film's_strain_energy_eV": 1.92, "film's_bonds_changed": "none", "film's_atoms_within_4_Å_of_that_centre": "H 1.88 0.14 -1.70; H 0.56 1.90 1.63; H -0.89 1.07 2.19; H -0.11 -1.84 1.87; H 0.66 1.25 -2.38; H -0.35 2.53 -1.11; H -2.18 -1.63 -0.68; C 1.35 0.43 -2.60; N -1.57 -2.28 -1.16; C -0.37 2.03 2.18; C 0.28 -2.77 1.46; Si -0.44 -3.28 -0.24; C -1.00 3.27 -0.65; H -2.36 1.21 -2.45; H 2.91 -2.19 -0.37; Si -1.34 3.26 1.18; H -3.54 0.75 -1.23; H 2.33 -2.02 -2.26; H 2.66 -1.59 2.31; H -2.53 0.78 2.84; Si 0.78 -1.00 -3.71; H -3.36 1.80 1.01; H 2.11 0.83 -3.28"}}, "barrier_to_diffusion_eV": {"r²SCAN+rVV10": 3.5, "rev-vdW-DF2": 3.43, "PBE0-D3(BJ)": 3.32, "r²SCAN": 3.54}, "the_step_across_that_top_in_r²SCAN+rVV10": {"gas's_move_Å": 7.5, "film's_largest_move_Å": 0.6, "smallest_ring_found_that_the_gas_passes_through": "Si₁₂C₅N₇", "top_above_the_minima_on_its_two_sides,_at_the_relaxations'_settings_eV": [2.93, 3.51]}}}, "run_times": ["r²SCAN+rVV10 relaxation and vibrations of the free gas, in VASP (1 atoms): 48 s on 16 vCPUs (AMD EPYC).", "single points in r²SCAN+rVV10, then rev-vdW-DF2, then r²SCAN, then PBE0-D3(BJ), in VASP, 16 runs (1 to 141 atoms): 169 to 1,232 s each on 16 vCPUs (AMD EPYC, Intel Xeon).", "r²SCAN+rVV10 relaxation of the film alone, in VASP, 12 runs (140 atoms): 214 to 511 s each on 16 vCPUs (AMD EPYC, Intel Xeon).", "the search for sites and paths with the learned potential PET-MAD-S 1.6, 5 runs (141 atoms): 1,416 to 2,799 s each on 16 vCPUs (AMD EPYC, Intel Xeon).", "r²SCAN+rVV10 relaxation of the gas at a site, in VASP, 15 runs (141 atoms): 200 to 495 s each on 16 vCPUs (AMD EPYC, Intel Xeon).", "r²SCAN+rVV10 search for the saddle at a top, in VASP, 9 runs (141 atoms): 313 to 1,352 s each on 16 vCPUs (AMD EPYC, Intel Xeon).", "r²SCAN+rVV10 relaxations from both sides of the highest top, in VASP, 5 runs (141 atoms): 976 to 3,085 s each on 16 vCPUs (AMD EPYC, Intel Xeon).", "single points in r²SCAN+rVV10, in VASP, 10 runs (140 atoms): 183 to 404 s each on 16 vCPUs (AMD EPYC, Intel Xeon).", "r²SCAN+rVV10 vibrations of the gas in the held film, in VASP, 10 runs (141 atoms): 362 to 658 s each on 16 vCPUs (AMD EPYC, Intel Xeon)."]}